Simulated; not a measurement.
{"formula": "MgIrNbO6", "space_group": "P4_2nm", "property": "band gap and magnetic moments under pressure", "method": {"name": "r²SCAN, from cells of slightly less and more volume with the shape and atoms relaxed, at 0 K", "program": "The DFT code (and the DFT code for the ground state's spin–orbit coupling)", "known_error": "In our tests of r²SCAN on nine mostly stiff crystals without moments, the gap's dE/d ln V was on average 1.0 eV from the measured one and its dE/dP 7 meV per GPa, though a soft crystal's error per GPa can be many times that, and those tests say nothing of a magnet's slopes."}, "notes": ["The slopes leave out spin–orbit coupling, which can change them.", "The remaining notes are on the crystal's structure and ground state.", "The magnetic orders were compared without spin–orbit coupling, which is strong on Ir, and can change which is lowest.", "r²SCAN can choose the wrong magnetic order, or give one to a crystal that really has none."], "caution": "Some of these results are doubtful; see the notes after them.", "values": {"gap_slope_with_pressure_meV_per_GPa": 4.6, "gap_slope_with_log_volume_eV": -0.89, "least_direct_gap_slope_with_log_volume_eV": -0.93, "log_moment_slope_with_log_volume": 0.13, "hydrostatic_bulk_modulus_GPa": 193}, "structure": {"cell": {"a": 4.646, "c": 9.26}, "sites": [["Mg", "2a", 0, 0, 0], ["Ir", "2a", 0, 0, 0.3314], ["Nb", "2a", 0, 0, 0.6641], ["O", "4c", 0.1899, 0.1899, 0.4991], ["O", "4c", 0.1993, 0.1993, 0.1736], ["O", "4c", 0.2085, 0.2085, 0.8244]], "relaxed_in": "r²SCAN", "starting_structure": "a calculated one from the Alexandria database"}, "ground_state": {"method": "r²SCAN", "program": "The DFT code, and the DFT code for spin–orbit coupling, in r²SCAN's locally collinear form", "energy_above_hull_meV_per_atom": 86, "band_gap_eV": 0.37, "band_gap_with_spin_orbit_eV": 0.39, "magnetic_order": "antiferromagnetic"}, "notes_on_the_results": {"notes": ["With 1% less and more volume (steps of 0.01 in ln V), and the shape and atoms relaxed, in the same magnetic order, the pressure changes by +1.98 and −1.89 GPa, which is a bulk modulus of 193 GPa. Each 1% of volume changes a by 0.37% and c by 0.26%.", "The r²SCAN gap changes by +9 meV when squeezed and by −9 meV when stretched, so dE/d ln V is −0.89 eV and dE/dP is 4.6 meV per GPa.", "The least direct gap changes by +10 meV when squeezed and by −9 meV when stretched, so its dE/d ln V is −0.93 eV and its dE/dP is 4.8 meV per GPa.", "The integral of the spin density's size, which is 0.20 μB per atom, changes by −0.13% when squeezed and by +0.13% when stretched, so d ln m/d ln V is 0.13.", "A slope of under 1 eV in the volume is within the method's error, so even its sign is unsure.", "The remaining notes are on the crystal's structure and ground state.", "Without a U, the gap in r²SCAN of a compound with moments on an open d shell can be several times too narrow.", "By the formula's charges, its Ir has four 5d electrons, and in an octahedron spin–orbit coupling usually leaves such an ion with no moment (J = 0). So the real crystal may well have no moments on Ir, and no order of them. In our tests K₂OsBr₆ and Ba₂YIrO₆ kept their moments even with the coupling, though both are really non-magnetic (Warzanowski et al., doi:10.1103/PhysRevB.108.125120, 2023; and Hammerath et al., arXiv:1707.06027, 2017).", "The two runs' gaps are 0.39 eV with the coupling and 0.39 eV without it. The gap with the coupling is given as it stands, so its difference from the ground state's own gap includes the change of PAW data.", "With spin–orbit coupling, Ir's spin density can point many ways within each atom, and r²SCAN has no unique form for that. The run with it takes the locally collinear form, which follows the spin's direction at each point. The gap and Ir's spin can depend strongly on that choice, and on the code. The projected form, which is the DFT code's default and takes only the spin along one axis, tends to give narrower gaps, and the multicollinear form wider ones. None is known to be the most accurate."]}, "run_times": {"this_property": ["r²SCAN relaxation in a fixed cell, 5 runs (36 atoms, 100 k-points, spin-polarised): from 27 s (4 steps) to 95 s (6 steps) on 16 vCPUs, summing to 4.8 min.", "r²SCAN single point with band energies, 3 runs (36 atoms, 100 k-points, bands at 34 k-points, spin-polarised): 22 to 68 s each on 16 vCPUs, summing to 2.0 min.", "Together these used 1.8 vCPU-hours."]}}